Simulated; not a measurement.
{"material": "HfO2 with Zn on 9.38% of the cation sites and compensating vacancies on 4.69% of the O sites, stress-free", "series": ["HfO2 with 3 X on cation sites and 3 anion vacancies, in a cell of 32 formula units, stress-free: the element X changes", "Fluorite oxides with 3 Zn on cation sites and 3 anion vacancies, in a cell of 32 formula units, stress-free: the host changes", "HfO2 with n Zn on cation sites and n anion vacancies, in a cell of 32 formula units, stress-free: the number n changes"], "method": "Plane-wave PAW DFT in our DFT code, with static nuclei, in a neutral periodic cell of 32 formula units, Hf29Zn3O61. Structures were searched with the learned potential PET-MAD, which also proposed the steps, and relaxed on r²SCAN+rVV10's forces at the k-point (¼, ¼, ¼). Values in r²SCAN, PBEsol and LDA are each relaxed again in that functional, on its own lattice, and HSE06's are single points on the r²SCAN+rVV10 structures. Energies, gaps and charges are taken on four k-points that include Γ, after a search for lower electronic states, which also tries spin in the main method, and in the others if the gap is narrow. A gap is between the last filled and the first empty level there, a defect's included. The smooth cutoff is centred at 570 eV, or 510 eV in HSE06. The cell's edges are free and its angles held, but for the monoclinic phase's own. The polar phase's long axis is a, its polar and spacer layers alternate along b, and its polar axis is c. Space groups are those of the pure oxides. Each phase was tested for a plateau by relaxing its atoms further, towards 0.001 eV/Å, and then its cell if they moved, and any fall of over 0.5 meV per formula unit was kept. The cations are in one fixed quasi-random arrangement. Coordinations are Hoppe's effective ones, with their weighted bond lengths. PET-MAD tried each compensating vacancy or guest anion on each site in turn, separately in each stress-free phase. With several such vacancies that reaches only a few of their arrangements, so a phase's lowest one may lie several to tens of meV per formula unit under the one that is given. The search for the tetragonal phase leans against forms in which Hf and Zr lose their eighth bond, and of two searches for a sevenfold phase, one that keeps it whole is preferred to one that half collapses. Two cells' levels are lined up by the mean electrostatic potential at their O atoms. There is no vibrational, surface or interface energy.", "known_errors": ["The checks against measurements give mean differences, for r²SCAN+rVV10 unless another method is named. Our marks were set beforehand. A value's is in brackets, and changes between compositions or stresses have to be within 50% of their size, with 80% going the right way.", "The polar phase's lattice constants, against measured ones of HfO2 with Ce, Y or Zr and of ZrO2: 0.6% off on 16 values (mark 1%). This met our marks.", "The HSE06 gap, against a film of Hf0.5Zr0.5O2: 6% too high on 1 value (mark 10%). This met our marks.", "The tetragonal phase's energy over the monoclinic's at 0 K, against the heats of that change in hot HfO2 and ZrO2: 28% too high on 2 values (mark 30%); the change is 98% off. This missed our marks.", "Whether the dopants with which one lab found a high remanent polarisation (Y, La, Sr, Ba, Nd, Sm and Er) favour polar over monoclinic HfO2, at 6.25%, more than those with a low one (Al, Ga, In, Mg, Co and Ni): 42 of 42 pairs go the right way. This met our marks. The order within either group wasn't tested.", "Which way HfO2's phases move with more Y, Sr, Ba, Mg or Ce, against experiment: 5 of 6 go the right way. This met our marks. The wrong one is Mg's.", "Other dopants weren't checked, nor the effects of vacancies or strain.", "VASP's r²SCAN+rVV10 differs by 6% on 23 energies (of 36 meV per formula unit on average).", "In undoped crystals, on 33 energies (of 47 meV per formula unit on average), the differences from the RPA are 6% for r²SCAN+rVV10, 33% for r²SCAN, 13% for PBEsol, 35% for LDA and 50% for HSE06.", "A doped cell's stress-free phases are searched twice, the second time harder. So a lower form may remain.", "Another quasi-random arrangement of the dopants changed 84 energies between phases by 24% on average, and 28 meV per formula unit at most."], "doubts": ["Some of these results are doubtful; see the notes after them."], "energy_over_the_polar_phase_meV_per_formula_unit": {"monoclinic (P2₁/c)": {"r²SCAN+rVV10": -28.6, "r²SCAN": -46.1, "PBEsol": -44.2, "LDA": -32.0, "HSE06": -56.2, "methods_agree_on_the_sign": "yes"}, "antipolar orthorhombic (Pbca)": {"r²SCAN+rVV10": -10.1, "r²SCAN": -8.8, "PBEsol": -10.1, "LDA": -11.4, "HSE06": -7.9, "methods_agree_on_the_sign": "yes"}, "tetragonal (P4₂/nmc)": {"r²SCAN+rVV10": -31.2, "r²SCAN": -29.5, "PBEsol": -33.1, "LDA": -39.8, "HSE06": -33.4, "methods_agree_on_the_sign": "yes"}, "non-polar orthorhombic (Pbcn)": {"r²SCAN+rVV10": 125.0, "r²SCAN": 80.4, "PBEsol": 111.7, "HSE06": 59.9, "methods_agree_on_the_sign": "yes among these, but there is no value in LDA"}}, "lowest_of_these": {"r²SCAN+rVV10": "tetragonal", "r²SCAN": "monoclinic", "PBEsol": "monoclinic", "LDA": "tetragonal", "HSE06": "monoclinic"}, "r²SCAN+rVV10_over_the_polar_phase_in_two_other_quasi_random_arrangements_searched_once_meV_per_formula_unit": [{"monoclinic": -15.6, "antipolar": -9.3, "tetragonal": -22.4, "Pbcn": 73.9}, {"monoclinic": -51.3, "antipolar": -13.4, "tetragonal": -23.4, "Pbcn": 99.3}], "changes": {"from": "HfO2, stress-free", "the monoclinic (P2₁/c) phase's energy over the polar phase's, in meV per formula unit": {"r²SCAN+rVV10": 15.6, "r²SCAN": 15.6, "PBEsol": 16.6, "LDA": 17.6, "HSE06": 13.1, "methods_agree_on_the_sign": "yes"}, "the antipolar orthorhombic (Pbca) phase's energy over the polar phase's, in meV per formula unit": {"r²SCAN+rVV10": 9.7, "r²SCAN": 7.2, "PBEsol": 6.6, "LDA": 7.2, "HSE06": 5.5, "methods_agree_on_the_sign": "yes"}, "the tetragonal (P4₂/nmc) phase's energy over the polar phase's, in meV per formula unit": {"r²SCAN+rVV10": -112.5, "r²SCAN": -112.2, "PBEsol": -108.4, "LDA": -108.1, "HSE06": -110.6, "methods_agree_on_the_sign": "yes"}, "the non-polar orthorhombic (Pbcn) phase's energy over the polar phase's, in meV per formula unit": {"r²SCAN+rVV10": 59.1, "r²SCAN": 60.0, "PBEsol": 49.1, "HSE06": 64.0, "methods_agree_on_the_sign": "yes among these, but there is no value in LDA"}, "the polar phase's gap, in eV": {"r²SCAN+rVV10": -1.12, "r²SCAN": -1.05, "PBEsol": -1.0, "LDA": -1.0, "HSE06": -1.1, "methods_agree_on_the_sign": "yes"}, "the polar phase's last filled and first empty levels, in eV": {"HSE06": [0.23, -0.87]}}, "phases": {"polar orthorhombic (Pca2₁)": {"search": "PET-MAD relaxed 355 starts, of which 229 kept this phase, and r²SCAN+rVV10 refined 15.", "r²SCAN+rVV10": {"a_b_c_A": [5.187, 5.017, 5.05], "volume_per_cation_site_A3": 32.85, "by_element": {"Zn": {"coordination": 4.8, "bond_A": 2.078, "bader_charge_e": 1.37}, "Hf": {"coordination": 6.5, "bond_A": 2.12, "bader_charge_e": 2.72}, "O": {"coordination": 3.4, "bond_A": 2.117, "bader_charge_e": -1.36}}, "mean_anion_shifts_from_fluorite_A": {"tetragonal_along_a": 0.302, "polar_along_c": 0.234, "antipolar_along_c": 0.253}, "rms_shift_from_the_pure_phase_A": 0.19}, "r²SCAN": {"a_b_c_A": [5.204, 5.03, 5.065]}, "PBEsol": {"a_b_c_A": [5.186, 5.017, 5.05]}, "LDA": {"a_b_c_A": [5.136, 4.975, 5.005]}, "gap_eV": {"r²SCAN+rVV10": 3.86, "r²SCAN": 3.93, "PBEsol": 3.38, "LDA": 3.37, "HSE06": 5.04}, "lowest_sites_found": [{"what": "anion vacancy", "bonded_sites": ["Hf", "Hf", "Zn"], "nearest_dopant_A": 2.2, "nearest_vacancy_A": 2.8}, {"what": "anion vacancy", "bonded_sites": ["Hf", "Hf", "Zn"], "nearest_dopant_A": 2.0, "nearest_vacancy_A": 3.0}, {"what": "anion vacancy", "bonded_sites": ["Hf", "Hf", "Zn", "Zn"], "nearest_dopant_A": 2.1, "nearest_vacancy_A": 2.8}]}, "monoclinic (P2₁/c)": {"search": "PET-MAD relaxed 211 starts, of which 210 kept this phase, and r²SCAN+rVV10 refined 18.", "r²SCAN+rVV10": {"a_b_c_A": [5.274, 5.111, 5.124], "angles_deg": [90.0, 90.0, 99.2], "volume_per_cation_site_A3": 34.08, "by_element": {"Zn": {"coordination": 5.3, "bond_A": 2.098, "bader_charge_e": 1.38}, "Hf": {"coordination": 6.5, "bond_A": 2.115, "bader_charge_e": 2.71}, "O": {"coordination": 3.4, "bond_A": 2.116, "bader_charge_e": -1.36}}}, "r²SCAN": {"a_b_c_A": [5.291, 5.128, 5.135], "angles_deg": [90.0, 90.0, 99.3]}, "PBEsol": {"a_b_c_A": [5.274, 5.113, 5.129], "angles_deg": [90.0, 90.0, 99.5]}, "LDA": {"a_b_c_A": [5.225, 5.067, 5.087], "angles_deg": [90.0, 90.0, 99.5]}, "gap_eV": {"r²SCAN+rVV10": 3.95, "r²SCAN": 4.02, "PBEsol": 3.51, "LDA": 3.46, "HSE06": 5.18}, "last_filled_and_first_empty_levels'_shifts_from_the_polar_phase_eV": {"HSE06": [-0.08, 0.05]}, "lowest_sites_found": [{"what": "anion vacancy", "bonded_sites": ["Hf", "Hf", "Zn"], "nearest_dopant_A": 2.0, "nearest_vacancy_A": 6.1}, {"what": "anion vacancy", "bonded_sites": ["Hf", "Hf", "Zn"], "nearest_dopant_A": 2.0, "nearest_vacancy_A": 3.9}, {"what": "anion vacancy", "bonded_sites": ["Hf", "Hf", "Zn"], "nearest_dopant_A": 2.1, "nearest_vacancy_A": 3.9}]}, "antipolar orthorhombic (Pbca)": {"search": "PET-MAD relaxed 211 starts, of which 205 kept this phase, and r²SCAN+rVV10 refined 15.", "r²SCAN+rVV10": {"a_b_c_A": [5.168, 5.007, 5.067], "volume_per_cation_site_A3": 32.78, "by_element": {"Zn": {"coordination": 4.9, "bond_A": 2.072, "bader_charge_e": 1.37}, "Hf": {"coordination": 6.6, "bond_A": 2.124, "bader_charge_e": 2.72}, "O": {"coordination": 3.4, "bond_A": 2.121, "bader_charge_e": -1.36}}}, "r²SCAN": {"a_b_c_A": [5.181, 5.024, 5.082]}, "PBEsol": {"a_b_c_A": [5.168, 5.008, 5.067]}, "LDA": {"a_b_c_A": [5.124, 4.963, 5.021]}, "gap_eV": {"r²SCAN+rVV10": 3.87, "r²SCAN": 3.96, "PBEsol": 3.44, "LDA": 3.41, "HSE06": 5.09}, "last_filled_and_first_empty_levels'_shifts_from_the_polar_phase_eV": {"HSE06": [-0.15, -0.1]}, "lowest_sites_found": [{"what": "anion vacancy", "bonded_sites": ["Hf", "Hf", "Zn"], "nearest_dopant_A": 2.1, "nearest_vacancy_A": 4.7}, {"what": "anion vacancy", "bonded_sites": ["Hf", "Hf", "Zn"], "nearest_dopant_A": 2.0, "nearest_vacancy_A": 3.4}, {"what": "anion vacancy", "bonded_sites": ["Hf", "Hf", "Zn", "Zn"], "nearest_dopant_A": 2.2, "nearest_vacancy_A": 3.4}]}, "tetragonal (P4₂/nmc)": {"search": "PET-MAD relaxed 267 starts, of which 236 kept this phase, and r²SCAN+rVV10 refined 16.", "r²SCAN+rVV10": {"a_b_c_A": [5.096, 5.063, 5.074], "volume_per_cation_site_A3": 32.72, "by_element": {"Zn": {"coordination": 4.3, "bond_A": 2.025, "bader_charge_e": 1.36}, "Hf": {"coordination": 6.7, "bond_A": 2.13, "bader_charge_e": 2.73}, "O": {"coordination": 3.4, "bond_A": 2.126, "bader_charge_e": -1.36}}, "rms_shift_from_the_pure_phase_A": 0.4, "share_of_Hf_and_Zr_with_eight_bonds_of_those_that_vacancies_allow": 0.44}, "r²SCAN": {"a_b_c_A": [5.111, 5.077, 5.086]}, "PBEsol": {"a_b_c_A": [5.094, 5.062, 5.073]}, "LDA": {"a_b_c_A": [5.047, 5.016, 5.03]}, "gap_eV": {"r²SCAN+rVV10": 4.56, "r²SCAN": 4.59, "PBEsol": 4.01, "LDA": 4.0, "HSE06": 5.76}, "last_filled_and_first_empty_levels'_shifts_from_the_polar_phase_eV": {"HSE06": [-0.04, 0.68]}, "lowest_sites_found": [{"what": "anion vacancy", "bonded_sites": ["Hf", "Hf", "Hf", "Zn"], "nearest_dopant_A": 2.1, "nearest_vacancy_A": 3.2}, {"what": "anion vacancy", "bonded_sites": ["Hf", "Hf", "Hf", "Zn"], "nearest_dopant_A": 2.1, "nearest_vacancy_A": 3.2}, {"what": "anion vacancy", "bonded_sites": ["Hf", "Hf", "Hf", "Zn"], "nearest_dopant_A": 2.1, "nearest_vacancy_A": 5.2}]}, "non-polar orthorhombic (Pbcn)": {"search": "PET-MAD relaxed 395 starts, of which 214 kept this phase, and r²SCAN+rVV10 refined 14.", "r²SCAN+rVV10": {"a_b_c_A": [5.67, 4.916, 5.195], "volume_per_cation_site_A3": 36.2, "by_element": {"Zn": {"coordination": 4.7, "bond_A": 2.04, "bader_charge_e": 1.37}, "Hf": {"coordination": 5.6, "bond_A": 2.068, "bader_charge_e": 2.72}, "O": {"coordination": 2.9, "bond_A": 2.068, "bader_charge_e": -1.36}}}, "r²SCAN": {"a_b_c_A": [5.729, 4.905, 5.223]}, "PBEsol": {"a_b_c_A": [5.69, 4.912, 5.197]}, "gap_eV": {"r²SCAN+rVV10": 3.76, "r²SCAN": 3.92, "PBEsol": 3.49, "HSE06": 5.02}, "last_filled_and_first_empty_levels'_shifts_from_the_polar_phase_eV": {"HSE06": [-0.25, -0.27]}, "lowest_sites_found": [{"what": "anion vacancy", "bonded_sites": ["Hf", "Hf", "Zn"], "nearest_dopant_A": 2.0, "nearest_vacancy_A": 5.3}, {"what": "anion vacancy", "bonded_sites": ["Hf", "Hf", "Zn"], "nearest_dopant_A": 2.0, "nearest_vacancy_A": 5.3}, {"what": "anion vacancy", "bonded_sites": ["Hf", "Hf", "Zn"], "nearest_dopant_A": 2.0, "nearest_vacancy_A": 7.0}]}}, "r²SCAN+rVV10_structure_of_the_polar_phase": {"cell_A": [[10.374, 0.0, 0.0], [0.0, 10.033, 0.0], [0.0, 0.0, 10.1]], "fractional_positions": {"Zn": "0.0163 0.9879 0.0219; 0.2392 0.5040 0.2471; 0.5313 0.5092 0.5174", "Hf": "0.0156 0.0084 0.4916; 0.9886 0.2422 0.2371; 0.9821 0.2395 0.7463; 0.0212 0.5135 0.0015; 0.0036 0.5166 0.5047; 0.9853 0.7374 0.2510; 0.9804 0.7495 0.7566; 0.2347 0.0141 0.2477; 0.2254 0.0068 0.7545; 0.2516 0.2363 0.9853; 0.2697 0.2266 0.5026; 0.2355 0.5089 0.7414; 0.2630 0.7446 0.9987; 0.2553 0.7517 0.5143; 0.5125 0.0124 0.0011; 0.5192 0.9984 0.4987; 0.4965 0.2462 0.2624; 0.4839 0.2428 0.7510; 0.5122 0.5103 0.9956; 0.4904 0.7471 0.2431; 0.4854 0.7369 0.7460; 0.7417 0.0114 0.2410; 0.7335 0.0110 0.7506; 0.7687 0.2420 0.9967; 0.7690 0.2423 0.4940; 0.7245 0.5086 0.2476; 0.7337 0.5088 0.7532; 0.7687 0.7448 0.9987; 0.7614 0.7398 0.5004", "O": "0.1368 0.1431 0.1218; 0.1233 0.1584 0.3724; 0.1301 0.1394 0.6191; 0.1211 0.1531 0.8631; 0.0949 0.4002 0.1670; 0.0810 0.3996 0.6509; 0.1821 0.4103 0.9148; 0.1226 0.6623 0.1209; 0.1379 0.6175 0.3813; 0.1260 0.6456 0.6289; 0.1183 0.6428 0.8718; 0.0658 0.9153 0.2123; 0.1923 0.9225 0.4355; 0.0672 0.9076 0.6714; 0.1797 0.9081 0.9280; 0.3825 0.1419 0.1301; 0.3792 0.1014 0.3796; 0.3814 0.1025 0.6243; 0.3644 0.1020 0.8768; 0.3446 0.3602 0.3577; 0.3237 0.3424 0.6618; 0.4232 0.3428 0.9287; 0.3792 0.6030 0.1395; 0.3786 0.6048 0.6025; 0.3670 0.6061 0.8699; 0.3230 0.8536 0.1704; 0.4275 0.8212 0.4259; 0.3147 0.8367 0.6862; 0.4363 0.8392 0.9300; 0.6355 0.1475 0.1252; 0.6207 0.1366 0.3743; 0.6323 0.1451 0.6211; 0.6109 0.1462 0.8760; 0.5574 0.4084 0.1692; 0.6557 0.3885 0.4121; 0.5688 0.4090 0.6913; 0.6806 0.4123 0.9321; 0.6302 0.6461 0.1225; 0.6093 0.6410 0.3719; 0.6362 0.6472 0.6300; 0.6171 0.6480 0.8755; 0.5682 0.9154 0.1796; 0.6846 0.9068 0.4255; 0.5630 0.9089 0.6778; 0.6811 0.9163 0.9332; 0.8840 0.1053 0.1165; 0.8719 0.1060 0.3686; 0.8831 0.1050 0.6169; 0.8564 0.1223 0.8600; 0.8211 0.3427 0.1775; 0.9398 0.3462 0.4188; 0.8224 0.3498 0.6628; 0.9332 0.3487 0.9209; 0.8799 0.6001 0.1268; 0.8602 0.6021 0.3757; 0.8815 0.6087 0.6283; 0.8669 0.6073 0.8766; 0.8191 0.8359 0.1826; 0.9417 0.8271 0.4391; 0.8132 0.8426 0.6792; 0.9286 0.8431 0.9284"}}, "notes_on_the_results": {"doubts": ["The cell that is listed as tetragonal is so only on average. It has distorted with the cell's own period, and only 44% of the Hf and Zr that could have eight bonds keep them. An undistorted tetragonal phase would lie higher.", "In LDA, the Pbcn phase relaxed to a structure nearer to the tetragonal phase. It ended 0.35 Å rms from the pure tetragonal phase, with 4 atoms over 0.7 Å from its sites, and 43% of the way to the polar phase."]}, "run_times": ["one phase's search with PET-MAD, and its r²SCAN+rVV10 relaxations in our DFT code, 20 runs (93 atoms): 693 to 6,670 s each on 8 vCPUs (AMD EPYC, Intel Xeon).", "tighter r²SCAN+rVV10 relaxations of the phases in our DFT code, 15 runs (93 atoms): 50 to 185 s each on 8 vCPUs (AMD EPYC, Intel Xeon).", "r²SCAN+rVV10 single points in our DFT code, with a search for lower electronic states and Bader charges (93 atoms): 617 s on 16 vCPUs (AMD EPYC).", "the phases, bands and saddle relaxed again in r²SCAN, in our DFT code, with steps from PET-MAD (93 atoms): 453 s on 8 vCPUs (Intel Xeon).", "tighter r²SCAN relaxations of the phases in our DFT code (93 atoms): 983 s on 8 vCPUs (Intel Xeon).", "r²SCAN single points in our DFT code, with a search for lower electronic states (93 atoms): 236 s on 16 vCPUs (AMD EPYC).", "the phases, bands and saddle relaxed again in PBEsol, in our DFT code, with steps from PET-MAD (93 atoms): 218 s on 8 vCPUs (AMD EPYC).", "tighter PBEsol relaxations of the phases in our DFT code (93 atoms): 232 s on 8 vCPUs (AMD EPYC).", "PBEsol single points in our DFT code, with a search for lower electronic states (93 atoms): 109 s on 16 vCPUs (AMD EPYC 9755).", "the phases, bands and saddle relaxed again in LDA, in our DFT code, with steps from PET-MAD (93 atoms): 382 s on 8 vCPUs (AMD EPYC).", "tighter LDA relaxations of the phases in our DFT code (93 atoms): 203 s on 8 vCPUs (AMD EPYC).", "LDA single points in our DFT code, with a search for lower electronic states (93 atoms): 41 s on 16 vCPUs (AMD EPYC).", "HSE06 single points in our DFT code, with a search for lower electronic states (93 atoms): 53 s on one H100.", "r²SCAN+rVV10 single points in our DFT code, with a search for lower electronic states, 2 runs (93 atoms): 329 to 477 s each on 16 vCPUs (Intel Xeon)."]}